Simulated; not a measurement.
{"formula": "SbO2H5Cl6", "space_group": "C2/c", "property": "Mössbauer parameters", "of": {"nucleus": "121Sb"}, "method": {"name": "r²SCAN+rVV10", "program": "dft", "known_error": "In our tests its isomer shifts missed 16 measured ones by 0.5 mm/s on average, and its quadrupole couplings missed 83 measured ones of various elements, three of them Sb's, by 10% in the median."}, "notes": ["The parameters are for atoms at rest. Velocities are for the γ ray of 37.13 keV. The coupling is eQVzz, for the ground level's tabulated quadrupole moment Q of −543 mb (Stone, IAEA, INDC(NDS)-0833, 2021).", "The isomer shift is against InSb, from the density at the nucleus by a straight line that is fitted to the measured shifts of 16 sites. In our tests that line put InSb itself at +0.47 mm/s, and not at zero. How well it ranks similar crystals hasn't been tested.", "Spin–orbit coupling is left out, which can move the gradients at and beside Sb. In our tests it moved some heavy elements' by next to nothing, and Bi's in Bi₂Se₃ by over half.", "The remaining notes are on the crystal's structure and ground state.", "In a crystal of molecules, the gap in r²SCAN+rVV10 was typically 35 to 45% narrower than by G₀W₀ in our tests."], "values": {"sites": {"Sb": {"isomer_shift_mm_per_s": 4.7, "quadrupole_coupling_mm_per_s": 1.92, "Vzz_1e21_V_per_m2": -4.39, "asymmetry": 0.33, "Vzz_axis": "towards a neighbouring Cl"}}}, "structure": {"cell": {"a": 11.911, "b": 6.892, "c": 12.877, "beta": 114.69}, "sites": [["Sb", "4a", 0, 0, 0], ["O", "8f", 0.0922, 0.4878, 0.3381], ["H", "4e", 0, 0.4864, 0.25], ["H", "8f", 0.0827, 0.4178, 0.3999], ["H", "8f", 0.1157, 0.6209, 0.3651], ["Cl", "8f", 0.1148, 0.2913, 0.5767], ["Cl", "8f", 0.1309, 0.0663, 0.9037], ["Cl", "8f", 0.1356, 0.1792, 0.1605]], "relaxed_in": "r²SCAN+rVV10", "starting_structure": "a measured one from the Crystallography Open Database"}, "ground_state": {"method": "r²SCAN+rVV10", "program": "dft", "energy_above_hull_meV_per_atom": 0, "magnetic_order": "none"}, "notes_on_the_results": {"notes": ["By Löwdin's projections, Sb's valence shell holds 1.27 s and 2.18 p electrons, of which the p orbital along the axis of Vzz holds 0.73 electrons, and the two across it 0.72 each on average. These counts move charge from anions to cations, so they compare only between sites with like neighbours, and to about 0.03 electron. In our tests an imbalance of under 0.2 electron followed the gradient poorly. In a few test crystals an s electron was worth about −19 mm/s of shift, and a p electron +1."]}, "run_times": {"this_property": ["r²SCAN+rVV10 single point with electric field gradients (28 atoms, 96 k-points): 18 s on 16 vCPUs (AMD EPYC).", "r²SCAN+rVV10 single point (28 atoms, 96 k-points): 18 s on 16 vCPUs (AMD EPYC).", "Together these used 9.6 vCPU-minutes."]}}